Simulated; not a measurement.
{"formula": "KNa2P3O9", "space_group": "P-1", "property": "point defect", "of": {"defect": "interstitial Na"}, "method": {"name": "HSE06 supercell at one k-point, with the atoms held where r²SCAN left them after a search in PBEsol, and corrected for its size", "program": "VASP 6.6.1, with our DFT code for the band gap and the permittivities, and pydefect 0.10.1 for the correction"}, "notes": ["Charges from +1 to −1 were calculated, in a supercell of 90 atoms whose images lie 10.8 Å apart. There, at one mean-value k-point, away from Γ, VASP relaxed seven defect structures with PBEsol, and then, with r²SCAN, the best at each charge that the defect held. A relaxation stops, often at its first step in the second functional, once it is predicted to gain under 4 meV more in the first or 8 meV in the second, and that gain is counted. One that runs out of steps may have up to 50 meV left. The size correction (after Kumagai and Oba) uses a static permittivity of 5.4 to 6.7 by axis.", "Only its likeliest places were calculated, so a lower one may have been missed. Only the nearest neighbours are listed, so longer bonds may be left out.", "The remaining notes are on the crystal's structure and ground state.", "The gap in r²SCAN is typically 20 to 30% too narrow, by our tests."], "caution": "Some of these results are doubtful; see the notes after them.", "structure": {"cell": {"a": 6.728, "b": 6.878, "c": 9.449, "alpha": 86.91, "beta": 70.04, "gamma": 75.55}, "sites": [["K", "2i", 0.1588, 0.4648, 0.1628], ["Na", "2i", 0.2274, 0.9273, 0.8294], ["Na", "2i", 0.2851, 0.2166, 0.4869], ["P", "2i", 0.237, 0.7448, 0.4763], ["P", "2i", 0.2931, 0.9547, 0.1942], ["P", "2i", 0.3746, 0.3877, 0.7811], ["O", "2i", 0.0623, 0.6496, 0.5671], ["O", "2i", 0.1492, 0.8723, 0.3503], ["O", "2i", 0.1576, 0.0042, 0.0963], ["O", "2i", 0.248, 0.2659, 0.7386], ["O", "2i", 0.2583, 0.5785, 0.8697], ["O", "2i", 0.3326, 0.867, 0.548], ["O", "2i", 0.3943, 0.1067, 0.2294], ["O", "2i", 0.4317, 0.5682, 0.3662], ["O", "2i", 0.479, 0.7483, 0.1264]], "relaxed_in": "r²SCAN", "starting_structure": "a measured one from the Crystallography Open Database"}, "values": {"host_band_gap_eV": 7.16, "stable_charges": null, "transition_levels": null}, "ground_state": {"method": "r²SCAN", "program": "our DFT code", "energy_above_hull_meV_per_atom": 1, "magnetic_order": "none"}, "notes_on_the_results": {"notes": ["VASP then ran HSE06 on three of the defect's structures and on the perfect cell, with the atoms held. Those are the states that were stable in r²SCAN or might become so, and the hybrid hasn't tested any other charge. The valence-band top is the perfect cell's highest level, moved by r²SCAN's step from its k-point to the true top, and the gap of 7.2 eV is HSE06's by our DFT code.", "The study in r²SCAN has these doubts. At a charge of 0 the electron is loosely trapped. In our tests such ones came out up to 1.1 eV deeper than in HSE06, so that charge's energy and levels aren't settled. A charge more negative than 0 would be unusual for this defect, and isn't counted. Whether a charge more negative than 0 is stable isn't known, since that turns on an energy that this method can't give. The hybrid ran only on its structures, so a level beside a charge of −1 isn't settled here either.", "As the Fermi level rises through the gap, the defect's charge seems to go from +1 to −1. (+1/−1) isn't settled, and came out 5.69 eV above the valence-band top and 1.47 eV below the conduction-band bottom. It takes more than one electron at once (negative U), and there the charge 0 lies 0.52 eV higher.", "Counting from the valence-band top, the study from r²SCAN's energies, in the same gap, has (+1/0) at 4.81 eV; (0/−1) unsettled at 6.33 eV. That study's energy at a charge of 0 isn't plain r²SCAN's, whose self-interaction tends to spread a carrier. The trapped electron's energy is taken from its orbital, as calculated in the same structure without that carrier. Not all of that study's levels are settled.", "At a charge of +1, it has 4 O at 2.15 to 2.20 Å. At a charge of −1, it has 4 O at 2.09 to 2.29 Å, and 3 O atoms have moved 0.9 to 1.1 Å off their sites.", "With self-interaction taken out, the study in r²SCAN traps an electron 2.35 eV from the conduction-band bottom, at a charge of 0. Methods can differ by half an eV or more on such a carrier, even on one structure.", "At a charge of −1 the defect has more electrons than its kind usually holds. The extra electrons may be trapped on the host's atoms beside it, and no run shows whether they would be lower if trapped far away.", "HSE06 often makes so wide a gap too narrow, by a few tenths of an eV or, in the widest, by over 2 eV, so levels may lie further from one edge or both than is given, and one just inside the true gap may be missed."], "on_the_method": {"known_error": "This sort of defect wasn't checked systematically, but donors' levels deeper than 0.1 eV were 0.3 eV from measured ones on average, and anion vacancies' 0.5 eV."}}, "run_times": {"this_property": ["Our DFT code, r²SCAN single point (30 atoms, 24 k-points): 23 s on 4 vCPUs (AMD EPYC).", "Our DFT code, HSE06 single point with band energies (30 atoms, 18 k-points, bands at 3 k-points): 2.1 min on 16 vCPUs (AMD EPYC).", "Our DFT code, r²SCAN single point with band energies (30 atoms, 60 k-points, bands at 4 k-points): 13 s on 16 vCPUs (AMD EPYC).", "Our DFT code, r²SCAN DFPT Γ-point phonons, permittivity and Born charges with their ground state (30 atoms, 24 k-points, further k-points of its own for the field's response): 87 s on 16 vCPUs (AMD EPYC).", "pydefect, finite-size charge corrections, 16 runs: 2 to 3 s each on 4 vCPUs, summing to 39 s.", "Its runs, timed or not, include those on the perfect crystal, and the semilocal search for the defect's structures."]}}